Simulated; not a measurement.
{"formula": "PdSe2", "space_group": "P2_1/c", "property": "point defect", "of": {"defect": "I on Se's site"}, "method": {"name": "HSE06 supercell at one k-point, with the atoms held where r²SCAN+rVV10 left them after a search in PBEsol, and corrected for its size", "program": "VASP 6.6.1, with our DFT code for the band gap and the permittivities, and pydefect 0.10.1 for the correction"}, "notes": ["Charges from +1 to −1 were calculated, in a supercell of 48 atoms whose images lie 10.1 Å apart. There, at one mean-value k-point, away from Γ, VASP relaxed eleven defect structures with PBEsol, and then, with r²SCAN+rVV10, the best at each charge that the defect held. A relaxation stops, often at its first step in the second functional, once it is predicted to gain under 4 meV more in the first or 8 meV in the second, and that gain is counted. One that runs out of steps may have up to 50 meV left. The size correction (after Kumagai and Oba) uses a static permittivity of 9.0 to 18.1 by axis.", "Only the nearest neighbours are listed, so longer bonds may be left out."], "caution": "The crystal's structure or ground state is in some doubt; see the notes after the results.", "structure": {"cell": {"a": 4.176, "b": 5.723, "c": 5.88, "beta": 110.62}, "sites": [["Pd", "2a", 0, 0, 0], ["Se", "4e", 0.191, 0.1098, 0.6658]], "relaxed_in": "r²SCAN+rVV10", "starting_structure": "a calculated one from the Alexandria database"}, "values": {"host_band_gap_eV": 1.04, "stable_charges": [1, 0, -1], "transition_levels": [{"charges": "+1/0", "above_valence_band_eV": 0.37, "below_conduction_band_eV": 0.67}, {"charges": "0/-1", "above_valence_band_eV": 0.86, "below_conduction_band_eV": 0.18}]}, "ground_state": {"method": "r²SCAN+rVV10", "program": "our DFT code", "energy_above_hull_meV_per_atom": 10, "magnetic_order": "none"}, "notes_on_the_results": {"notes": ["VASP then ran HSE06 on three of the defect's structures and on the perfect cell, with the atoms held. Those are the states that were stable in r²SCAN or might become so, and the hybrid hasn't tested any other charge. The valence-band top is the perfect cell's highest level, moved by r²SCAN's step from its k-point to the true top, and the gap of 1.0 eV is HSE06's by our DFT code.", "As the Fermi level rises through the gap, the defect's charge goes from +1 to 0, then −1. (+1/0) lies 0.37 eV above the valence-band top and 0.67 eV below the conduction-band bottom. (0/−1) lies 0.86 eV above the valence-band top and 0.18 eV below the conduction-band bottom.", "Counting from the valence-band top, the study from r²SCAN+rVV10's energies, in the same gap, has (+1/0) at 0.46 eV; (0/−1) at 0.82 eV.", "At a charge of +1, it has 3 Pd at 2.61 to 3.10 Å and 1 Se at 2.74 Å, where Se had 1 Se at 2.40 Å and 2 Pd at 2.45 Å, and lies 0.3 Å off the site. At a charge of 0, with one unpaired electron and 50% of the atoms' spin on one Se, it has 3 Pd at 2.60 to 3.13 Å and 1 Se at 3.01 Å, where Se had 1 Se at 2.40 Å and 3 Pd at 2.45 to 3.32 Å, and lies 0.3 Å off the site. At a charge of −1, it has 3 Pd at 2.60 to 3.08 Å, where Se had 1 Se at 2.40 Å and 2 Pd at 2.45 Å (of which 1 Se is now 3.26 Å away), and lies 0.4 Å off the site.", "The remaining notes are on the crystal's structure and ground state.", "The crystal lies 10 meV per atom above another structure of this formula, one built by analogy with a form of PtSe₂, in space group P-3m1.", "In r²SCAN+rVV10, a gap as narrow as this crystal's is often half the real one, or less."], "on_the_method": {"known_error": "Twenty donors' levels were 0.13 eV from measured ones on average, but the eight deeper than 0.1 eV were 0.3 off and the worst 1.2."}}, "run_times": {"this_property": ["Our DFT code, r²SCAN single point, 2 runs (6 atoms): 7 s (72 k-points) and 16 s (320 k-points) on 4 vCPUs (AMD EPYC).", "Our DFT code, r²SCAN single point with band energies (6 atoms, 162 k-points, bands at 277 k-points): 10 s on 16 vCPUs (AMD EPYC).", "Our DFT code, r²SCAN single point with band energies, 2 runs (6 atoms, 162 k-points): 10 s (bands at 15 k-points) and 12 s (bands at 44 k-points) on 4 vCPUs (AMD EPYC).", "Our DFT code, HSE06 single point with band energies (6 atoms, 126 k-points, bands at 8 k-points): 2.4 min on 16 vCPUs (Intel Xeon).", "Our DFT code, r²SCAN single point with band energies (6 atoms, 160 k-points, bands at 4 k-points): 16 s on 4 vCPUs (Intel Xeon).", "Our DFT code, r²SCAN DFPT Γ-point phonons, permittivity and Born charges with their ground state (6 atoms, 320 k-points, further k-points of its own for the field's response): 1.8 min on 16 vCPUs (Intel Xeon).", "pydefect, finite-size charge corrections, 12 runs: 1 to 3 s each on 4 vCPUs (AMD EPYC), summing to 30 s.", "Its runs, timed or not, include those on the perfect crystal, and the semilocal search for the defect's structures."]}}